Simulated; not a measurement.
{"formula": "C13H13NO4", "space_group": "P-1", "property": "band gap", "method": {"name": "HSE06, without phonons or spin–orbit coupling, but for the values that name the coupling", "program": "dft", "known_error": ""}, "notes": ["Coordinates of k are in the reciprocal axes of the conventional cell."], "values": {"band_gap_eV": 3.26, "gap_type": "direct", "valence_top_at": "zone-boundary point k = (0, 0.5, 0)", "conduction_bottom_at": "zone-boundary point k = (0, 0.5, 0)", "least_direct_gap_eV": 3.26, "band_gap_with_spin_orbit_eV": 3.26}, "structure": {"cell": {"a": 6.839, "b": 7.067, "c": 11.562, "alpha": 85.63, "beta": 78.61, "gamma": 83.3}, "sites": [["C", "2i", 0.0423, 0.3376, 0.1759], ["C", "2i", 0.0787, 0.84, 0.3522], ["C", "2i", 0.0755, 0.3243, 0.2905], ["C", "2i", 0.2095, 0.7601, 0.1567], ["C", "2i", 0.1915, 0.2667, 0.0839], ["C", "2i", 0.251, 0.7567, 0.3883], ["C", "2i", 0.2578, 0.2385, 0.3163], ["C", "2i", 0.3834, 0.674, 0.1886], ["C", "2i", 0.3744, 0.1857, 0.1085], ["C", "2i", 0.4081, 0.6722, 0.306], ["C", "2i", 0.3973, 0.9275, 0.7497], ["C", "2i", 0.4098, 0.1685, 0.2242], ["C", "2i", 0.4021, 0.4174, 0.6598], ["H", "2i", 0.039, 0.6215, 0.6375], ["H", "2i", 0.0506, 0.0936, 0.5896], ["H", "2i", 0.0989, 0.5982, 0.8452], ["H", "2i", 0.0699, 0.0891, 0.7875], ["H", "2i", 0.1799, 0.7673, 0.0678], ["H", "2i", 0.2259, 0.1755, 0.9267], ["H", "2i", 0.2648, 0.7626, 0.4797], ["H", "2i", 0.2737, 0.371, 0.7231], ["H", "2i", 0.3894, 0.3817, 0.5718], ["H", "2i", 0.4195, 0.1506, 0.4262], ["H", "2i", 0.3935, 0.5728, 0.6623], ["H", "2i", 0.5011, 0.6084, 0.1224], ["H", "2i", 0.4924, 0.1311, 0.0385], ["O", "2i", 0.1504, 0.2812, 0.9728], ["O", "2i", 0.2819, 0.2215, 0.4295], ["O", "2i", 0.2662, 0.9948, 0.8348], ["O", "2i", 0.3707, 0.9389, 0.6441], ["N", "2i", 0.0626, 0.8407, 0.2386]], "relaxed_in": "r²SCAN+rVV10", "starting_structure": "a measured one from the Crystallography Open Database"}, "ground_state": {"method": "r²SCAN+rVV10", "program": "dft", "energy_above_hull_meV_per_atom": 172, "band_gap_eV": 2.43, "magnetic_order": "none"}, "notes_on_the_results": {"notes": ["The valence bands are as high at Γ, to within 0.01 eV.", "Spin–orbit coupling doesn't change the gap in r²SCAN on this structure, and so is taken not to change HSE06's.", "The remaining notes are on the crystal's structure and ground state.", "Its volume ends 8% smaller than in the measured structure from which it began. The calculation leaves out thermal and zero-point expansion."]}, "run_times": {"this_property": ["HSE06 single point with band energies (62 atoms, 24 k-points, bands at 5 k-points): 57 s on 32 vCPUs (Intel Xeon).", "r²SCAN single point, 2 runs (62 atoms): 8 s (24 k-points) and 22 s (84 k-points) on 16 vCPUs (Intel Xeon).", "r²SCAN single point with band energies, 2 runs (62 atoms, 24 k-points): 11 s (bands at 38 k-points) and 33 s (bands at 103 k-points) on 16 vCPUs.", "r²SCAN+SOC single point with band energies (62 atoms, 24 k-points, with a search for the band edges over many further k-points): 18 s on 16 vCPUs (AMD EPYC).", "Together these used 55 vCPU-minutes.", "Of these, the runs added for a study of the band edges with spin–orbit coupling (methods run: r²SCAN, r²SCAN+SOC) used 25 vCPU-minutes.", "A calculation may also rest on runs that weren't added for it."]}}